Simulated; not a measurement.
{"material": "amorphous SiO₂", "defect": "Sr in place of Si", "method": "These results are calculated by density functional theory, in the hybrid HSE06 unless a key names another functional. The film is modelled by 6 periodic cells, with no surface, which were chosen from 12 for a low energy, a wide gap and few dangling bonds. First the learned potential PET-MAD-S 1.6 quenched them from the melt at about 80 K/ps, with springs to keep hot anions from pairing. r²SCAN then aged each by keeping whichever of over 100 local disturbances lowered it, and r²SCAN+rVV10 relaxed it to zero stress. Plain r²SCAN then relaxed its atoms once more. Each site is a random Si atom of a cell. The film only relaxes about the defect, and isn't melted or annealed with it, so an impurity that was there during growth may be bonded otherwise. Our plane-wave PAW DFT code relaxed each charge at fixed volume and spin, first in r²SCAN (500 eV) from distorted starts and from the neighbouring charges' structures, and then in HSE06 (450 eV) from the best of those, at the k-point (¼, ¼, ¼), with Γ too for the band edges. Spin–orbit coupling and zero-point motion are left out. Charged cells have Kumagai and Oba's correction, and vertical levels that of Gake et al., both in our own code, with the film's dielectric constants from perturbation theory in r²SCAN, at Γ in one to three of its cells. A carrier that is trapped away from the defect gets a point charge of its own, even in a neutral cell. Where such a neutral has one pair and no spin, the defect's point charge is shifted by the dipole of the ions' moves. With a distant carrier the correction is rough, and can be off by more than the error stated below.", "known_error": "In our tests, mostly on vacancies, H and main-group guests in oxides and nitrides, a site's thermodynamic level in HSE06 moved by 0.05 eV in VASP at the same structures (root mean square), by 0.2 in a cell four times as large, and by 0.2 with 60% more starts, which moved a mean of six sites by 0.1. Most hardly moved, and a few by 1 eV or more. Those starts moved HSE06's vertical levels by 0.4 eV, and formation energies in both HSE06 and r²SCAN by 0.2, apart from two sites in Si₃N₄. Where we compared them, HSE06's gaps of such cells lay from about 1.5 eV under measured ones (SiO₂ and AlN) to about 1 over (Nb₂O₅), so whether a level near an edge is in a real film's gap isn't settled.", "check_against_measurements": "In HSE06, eleven vertical levels in amorphous oxides were 0.9 eV from measured absorption, photoemission and detrapping energies (root mean square), which misses our bar of 0.6, though an absorption also has the attraction that these leave out. The error in a change was 1.2 eV, against 2.1 for predicting none. HSE06's thermodynamic levels in two silicate glasses failed against redox potentials in melts: under 80% of pairs were in order, and changes were worse than predicting none. A melt compensates each charge and these cells don't, and the errors follow the defect's charge, by about 1 eV for each unit.", "warnings": ["Some of these results are doubtful; see the notes after them."], "definitions": "A level is the Fermi level at which two relaxed charges are equal in energy, whatever barrier lies between them. A vertical level keeps the atoms of its first charge, and has no attraction between electron and hole. Each method's edges are its own highest filled and lowest empty levels of the same cell with nothing added. They can be tail states, and they and the film's own traps can lie on the miscoordinated atoms that a fast quench leaves. U is the level at which a charge gains an electron less that at which it loses one. It is given only at sites where every carrier is on or beside the defect, and the spin on the Sr changes in both steps with no bond between anions made or broken, so its mean needn't be the difference of the mean levels. A carrier counts as spread if under about half of it lies in a sphere of 15 atoms' volume. So small a cell can't hold a shallow, hydrogen-like state. A state with no unpaired electron is spin-restricted. Each method has its own state of each charge, which is the lowest that it found before any correction, except that one with a spread carrier has to be 0.7 eV lower to count, and one with a carrier trapped elsewhere 0.5 eV. Charges that weren't tried can be lower, as the film itself can trap further carriers. A bond is any contact within 0.45 Å of the covalent radii's sum that no third atom bridges at over 80°. But two cations, or two anions, that have two N or O neighbours in common count as bonded only if they share a filled orbital near the gap. Formation energies have the Fermi level at the method's own valence edge, and exchange atoms with fcc Sr and Si. They leave out what the glass itself gained, where undoing the defect shows a gain. If the Sr held all the change, its formal valence would be the charge plus 4. An atom's spin or share is that in its Voronoi cell. Where a state lists contacts between the film's cations, two that have an N or O neighbour in common appear only if they share a filled orbital near the gap. A real bond can be missing from that list.", "charges_tried": ["0", "−1", "−2"], "site": "2 of 6", "place_angstrom": [8.88, 9.63, 10.06], "bonds_of_the_Si_that_was_there_in_r2scan": "O at 1.60, O at 1.61, O at 1.63, O at 1.63 Å", "the_host_cells_atoms_by_number_of_bonds_in_r2scan": {"O": {"2": 72}, "Si": {"4": 36}}, "structure_before_relaxing_made_from_the_r2scan_host": {"lattice_angstrom": [[11.727, 0.015, -0.007], [0.015, 11.403, 0.171], [-0.007, 0.171, 11.573]], "positions_angstrom": {"O1": [3.82, 2.45, 1.67], "O2": [4.86, 1.62, 11.24], "O3": [5.85, 9.45, 1.54], "O4": [7.17, 10.68, 3.38], "O5": [0.85, 3.22, 7.81], "O6": [8.36, 8.76, 2.03], "O7": [6.43, 3.31, 5.99], "O8": [9.11, 4.17, 11.43], "O9": [11.18, 3.27, 10.03], "O10": [3.22, 9.47, 1.35], "O11": [8.32, 3.77, 4.19], "O12": [1.16, 5.36, 11.24], "O13": [7.91, 1.78, 7.53], "O14": [8.79, 6.46, 0.84], "O15": [11.63, 5.28, 2.88], "O16": [5.78, 6.83, 11.23], "O17": [3.09, 5.37, 9.44], "O18": [7.32, 2.04, 10.7], "O19": [3.64, 5.29, 0.4], "O20": [8.17, 5.28, 6.36], "O21": [9.35, 11.15, 6.89], "O22": [2.46, 0.52, 0.26], "O23": [4.16, 6.84, 4.23], "O24": [1.59, 3.27, 2.78], "O25": [9.71, 1.6, 11.51], "O26": [4.35, 0.02, 2.32], "O27": [10.11, 4.2, 7.78], "O28": [1.82, 3.36, 5.32], "O29": [9.74, 2.1, 5.67], "O30": [3.39, 2.97, 7.4], "O31": [10.5, 1.63, 8.13], "O32": [2.71, 7.66, 7.98], "O33": [7.91, 6.12, 9.99], "O34": [2.26, 5.29, 6.94], "O35": [10.15, 9.5, 11.03], "O36": [11.37, 3.28, 1.02], "O37": [10.45, 6.17, 10.46], "O38": [9.48, 6.71, 3.33], "O39": [6.07, 1.78, 3.05], "O40": [0.41, 8.67, 6.94], "O41": [2.91, 10.07, 10.35], "O42": [8.49, 11.21, 10.05], "O43": [2.39, 10.21, 7.74], "O44": [5.48, 5.63, 2.1], "O45": [10.49, 5.0, 5.21], "O46": [3.56, 0.79, 8.89], "O47": [9.61, 8.83, 5.98], "O48": [8.69, 1.38, 3.32], "O49": [3.83, 4.37, 3.79], "O50": [10.86, 8.05, 1.54], "O51": [5.88, 4.16, 11.47], "O52": [2.65, 8.63, 5.55], "O53": [0.72, 6.24, 8.84], "O54": [0.58, 7.9, 10.9], "O55": [0.8, 9.96, 0.5], "O56": [4.88, 9.89, 8.46], "O57": [7.2, 9.56, 7.13], "O58": [11.51, 7.32, 4.8], "O59": [6.25, 5.4, 4.52], "O60": [7.83, 11.16, 0.94], "O61": [7.63, 8.71, 10.56], "O62": [7.03, 0.81, 5.27], "O63": [10.34, 6.71, 7.13], "O64": [10.8, 2.86, 3.47], "O65": [5.33, 1.24, 7.14], "O66": [3.54, 1.84, 4.09], "O67": [5.32, 2.93, 9.14], "O68": [4.46, 9.29, 3.81], "O69": [5.12, 8.33, 6.26], "O70": [9.31, 9.15, 8.58], "O71": [6.15, 7.63, 8.66], "O72": [2.7, 3.19, 10.94], "Si73": [8.33, 0.85, 11.11], "Si74": [0.28, 6.41, 10.38], "Si75": [0.06, 3.68, 2.53], "Si76": [5.88, 2.74, 10.65], "Si77": [4.47, 9.85, 2.3], "Si78": [10.8, 6.07, 4.03], "Si79": [5.82, 8.86, 7.63], "Si80": [11.47, 8.79, 0.22], "Si81": [9.37, 1.3, 7.03], "Si82": [6.67, 1.8, 6.49], "Si83": [3.46, 10.57, 8.91], "Si84": [10.33, 3.1, 11.4], "Si85": [6.84, 7.34, 10.1], "Si86": [11.11, 3.1, 8.43], "Si87": [3.4, 1.83, 0.23], "Si88": [8.82, 9.66, 7.13], "Si89": [2.02, 8.8, 7.04], "Si90": [7.33, 9.98, 1.93], "Si91": [4.92, 5.55, 3.63], "Si92": [2.36, 10.31, 0.25], "Si93": [4.12, 8.26, 4.99], "Si94": [10.93, 7.91, 6.2], "Si95": [4.49, 1.52, 2.82], "Si96": [7.23, 0.81, 3.68], "Si97": [7.3, 4.45, 5.26], "Si98": [9.41, 2.56, 4.17], "Si99": [9.04, 5.75, 11.09], "Si100": [2.69, 3.24, 3.97], "Si101": [2.24, 6.15, 8.3], "Si102": [2.64, 4.81, 10.9], "Si103": [4.38, 2.0, 8.19], "Si104": [9.36, 7.51, 1.93], "Si105": [5.25, 5.38, 0.51], "Si106": [9.77, 5.28, 6.65], "Si107": [2.07, 3.68, 6.87], "Sr108": [8.88, 9.63, 10.06]}}, "gap_in_hse06_ev": 7.51, "gap_in_r2scan_ev": 6.36, "levels": [{"charges": "0/−1", "above_valence_edge_in_hse06_ev": 3.84, "below_conduction_edge_in_hse06_ev": 3.67, "above_valence_edge_in_r2scan_ev": 2.7, "notes_on_hse06": ["Here a carrier lies mainly on the film's atoms beyond the defect's first neighbours at charge 0, in a trap that the film has anyway or that the defect made."]}, {"charges": "−1/−2", "above_valence_edge_in_hse06_ev": 3.18, "below_conduction_edge_in_hse06_ev": 4.33, "above_valence_edge_in_r2scan_ev": 2.53, "notes_on_hse06": ["Here the spin changes on the atoms beside the Sr, and hardly on the Sr itself."]}, {"charges": "0/−2", "above_valence_edge_in_hse06_ev": 3.51, "below_conduction_edge_in_hse06_ev": 4.0, "above_valence_edge_in_r2scan_ev": 2.61, "notes_on_hse06": ["Here a carrier lies mainly on the film's atoms beyond the defect's first neighbours at charge 0, in a trap that the film has anyway or that the defect made."]}], "vertical_levels": [{"from_charge": "−1", "to_charge": "0", "above_valence_edge_in_hse06_ev": 1.44, "below_conduction_edge_in_hse06_ev": 6.07}, {"from_charge": "−1", "to_charge": "−2", "above_valence_edge_in_hse06_ev": 5.77, "below_conduction_edge_in_hse06_ev": 1.74}, {"from_charge": "−2", "to_charge": "−1", "above_valence_edge_in_hse06_ev": 2.15, "below_conduction_edge_in_hse06_ev": 5.36}], "states_in_hse06": [{"charge": "0", "unpaired_electrons": 0, "carriers": "some trapped elsewhere in the film", "lowest_of_the_charges_tried_at_fermi_levels": "below 3.51 eV", "formation_energy_in_r2scan_ev": 6.33, "correction_included_in_hse06_ev": 0.05, "bonds_of_the_added_Sr": "O at 2.24, O at 2.30, O at 2.53, O at 2.66, O at 2.72, O at 2.97 Å", "new_bonds_between_anions": ["O35–O70 at 1.44 Å"], "trapped_pairs": [{"what": "two holes, in a new bond", "mainly_on": [{"atom": "O35", "from_the_added_atom_angstrom": 4.5, "bonds": "O at 1.44, Si at 1.67 Å"}, {"atom": "O70", "from_the_added_atom_angstrom": 4.1, "bonds": "O at 1.44, Si at 1.68 Å"}]}], "unpaired_electrons_tried_in_either_method": [0, 2], "starts": {"HSE06": 4, "r²SCAN": 25}, "largest_force_ev_per_angstrom": 0.03, "relaxed_positions_of_atoms_that_moved_over_0.15_angstrom": {"O1": [3.61, 2.24, 1.79], "O3": [5.66, 9.86, 1.4], "O5": [1.15, 3.31, 8.04], "O6": [8.02, 8.76, 1.93], "O7": [6.34, 3.33, 6.21], "O9": [11.08, 3.34, 9.91], "O10": [3.06, 9.48, 1.29], "O11": [8.35, 3.47, 4.59], "O12": [0.95, 5.38, 11.14], "O13": [8.29, 2.06, 7.31], "O14": [8.78, 6.53, 0.66], "O16": [5.4, 6.67, 11.17], "O17": [3.1, 5.47, 9.66], "O18": [7.28, 2.32, 11.18], "O19": [3.33, 5.28, 0.68], "O21": [9.35, 11.1, 7.36], "O23": [4.25, 6.63, 4.62], "O24": [1.5, 3.33, 2.95], "O25": [9.77, 1.72, 11.59], "O26": [3.96, -0.16, 2.75], "O27": [10.42, 4.12, 7.37], "O28": [1.84, 3.5, 5.48], "O29": [10.02, 1.56, 5.43], "O30": [3.61, 2.79, 7.34], "O31": [10.86, 1.65, 7.93], "O33": [7.64, 5.95, 10.01], "O34": [2.69, 5.25, 7.11], "O35": [10.62, 9.9, 9.69], "O37": [10.29, 6.15, 10.11], "O38": [9.79, 7.21, 2.9], "O39": [5.85, 1.63, 3.13], "O40": [0.56, 8.62, 6.92], "O41": [3.11, 10.02, 10.3], "O42": [8.22, 11.71, 9.99], "O44": [5.31, 5.8, 2.2], "O45": [10.21, 5.3, 4.9], "O46": [3.77, 0.71, 8.91], "O47": [9.73, 8.9, 6.27], "O48": [8.54, 1.37, 3.23], "O50": [10.32, 8.68, 0.67], "O51": [5.55, 4.15, 11.78], "O52": [2.84, 8.67, 5.57], "O53": [0.8, 6.16, 8.69], "O54": [0.42, 7.87, 10.62], "O55": [0.73, 10.03, -0.02], "O57": [7.45, 9.27, 7.61], "O58": [11.52, 7.46, 4.74], "O59": [6.37, 5.21, 4.45], "O61": [7.09, 8.56, 10.54], "O63": [10.47, 6.66, 7.05], "O64": [10.65, 2.97, 3.35], "O65": [5.76, 1.19, 7.52], "O66": [3.37, 1.84, 4.26], "O67": [5.32, 2.98, 9.35], "O68": [4.53, 8.87, 3.56], "O69": [5.39, 8.49, 6.15], "O70": [9.75, 8.99, 8.99], "O71": [5.89, 7.33, 8.56], "Si73": [8.35, 1.07, 11.16], "Si74": [0.14, 6.37, 10.15], "Si76": [5.81, 2.83, 10.9], "Si77": [4.29, 9.81, 2.29], "Si78": [10.8, 6.33, 3.8], "Si79": [5.94, 8.67, 7.67], "Si80": [11.32, 9.02, -0.54], "Si81": [9.64, 1.23, 6.98], "Si82": [6.87, 1.86, 6.59], "Si85": [6.53, 7.17, 10.09], "Si86": [11.3, 3.14, 8.33], "Si88": [9.04, 9.58, 7.59], "Si90": [7.21, 10.13, 1.92], "Si92": [2.31, 10.3, 0.08], "Si93": [4.28, 8.18, 5.0], "Si95": [4.25, 1.38, 2.99], "Si97": [7.31, 4.37, 5.43], "Si98": [9.43, 2.36, 4.16], "Si99": [8.95, 5.77, 10.93], "Si101": [2.39, 6.16, 8.39], "Si102": [2.47, 4.85, 11.03], "Si103": [4.59, 1.98, 8.3], "Si104": [9.24, 7.8, 1.51], "Si105": [4.95, 5.41, 0.67], "Si106": [9.82, 5.31, 6.48], "Si107": [2.31, 3.68, 7.0], "Sr108": [6.24, 10.63, 10.45]}}, {"charge": "−1", "unpaired_electrons": 1, "carriers": "on or beside the defect", "formation_energy_in_r2scan_ev": 9.03, "correction_included_in_hse06_ev": 0.3, "bonds_of_the_added_Sr": "O at 2.25, O at 2.28, O at 2.40, O at 2.49, O at 2.71, O at 2.73, O at 3.00 Å", "atoms_with_most_spin": [{"atom": "O35", "spin": 0.54, "from_the_added_atom_angstrom": 2.4, "bonds": "Si at 1.61, Sr at 2.40 Å"}, {"atom": "O70", "spin": 0.4, "from_the_added_atom_angstrom": 2.5, "bonds": "Si at 1.60, Sr at 2.49 Å"}], "other_minima": [{"uncorrected_energy_over_this_in_hse06_ev": 0.24, "unpaired_electrons": 1}], "unpaired_electrons_tried_in_either_method": [1], "starts": {"HSE06": 4, "r²SCAN": 10}, "largest_force_ev_per_angstrom": 0.042, "relaxed_positions_of_atoms_that_moved_over_0.15_angstrom": {"O1": [3.41, 2.19, 1.84], "O2": [4.69, 1.62, 11.44], "O3": [5.73, 9.73, 1.39], "O5": [1.08, 3.25, 8.13], "O6": [8.13, 8.73, 2.03], "O7": [6.32, 3.42, 6.11], "O8": [9.29, 4.28, 11.56], "O9": [11.01, 3.13, 9.97], "O11": [8.32, 3.57, 4.46], "O12": [0.8, 5.37, 11.05], "O13": [8.24, 2.09, 7.16], "O15": [11.67, 5.35, 2.74], "O16": [5.22, 6.66, 11.17], "O17": [2.98, 5.44, 9.65], "O18": [7.15, 2.38, 11.78], "O19": [3.14, 5.29, 0.67], "O21": [9.2, 11.09, 7.19], "O22": [2.38, 0.41, 0.15], "O23": [4.09, 6.61, 4.63], "O24": [1.47, 3.29, 3.14], "O25": [9.74, 1.77, 11.91], "O26": [4.04, -0.22, 2.73], "O27": [10.37, 4.18, 7.54], "O28": [1.91, 3.26, 5.65], "O29": [9.95, 1.58, 5.3], "O30": [3.63, 2.86, 7.67], "O31": [10.78, 1.63, 7.8], "O33": [7.54, 5.84, 10.23], "O34": [2.57, 5.2, 7.12], "O35": [10.35, 10.03, 10.41], "O36": [11.65, 3.28, 0.97], "O37": [10.17, 6.15, 10.04], "O38": [9.65, 6.96, 3.15], "O39": [5.79, 1.69, 2.99], "O40": [0.6, 8.68, 6.85], "O41": [3.12, 9.92, 10.35], "O42": [8.23, 12.47, 10.0], "O43": [2.6, 10.2, 7.78], "O44": [5.11, 5.79, 2.22], "O45": [10.44, 5.11, 5.0], "O46": [3.89, 0.65, 9.01], "O47": [9.84, 8.95, 5.88], "O48": [8.47, 1.47, 3.1], "O49": [3.85, 4.21, 3.95], "O50": [10.58, 8.47, 1.13], "O51": [5.35, 4.16, 11.81], "O52": [2.86, 8.75, 5.57], "O53": [0.71, 6.25, 8.65], "O54": [0.29, 7.91, 10.61], "O55": [0.85, 9.87, 0.28], "O56": [5.11, 9.77, 8.47], "O57": [7.45, 9.21, 7.35], "O58": [11.67, 7.35, 4.69], "O60": [7.94, 11.07, 0.75], "O61": [7.11, 8.42, 10.81], "O62": [6.94, 0.93, 5.19], "O63": [10.44, 6.73, 6.96], "O64": [10.6, 2.98, 3.24], "O65": [5.71, 1.25, 7.4], "O66": [3.41, 1.73, 4.29], "O67": [5.55, 2.85, 9.48], "O68": [4.64, 8.83, 3.62], "O69": [5.34, 8.32, 6.21], "O70": [9.72, 8.87, 8.56], "O71": [6.01, 7.32, 8.65], "O72": [2.49, 3.2, 11.06], "Si73": [8.28, 1.28, 11.37], "Si74": [0.01, 6.43, 10.09], "Si76": [5.77, 2.79, 11.1], "Si78": [10.87, 6.19, 3.86], "Si79": [5.96, 8.61, 7.67], "Si80": [11.33, 8.99, -0.21], "Si81": [9.56, 1.22, 6.84], "Si82": [6.8, 1.92, 6.46], "Si83": [3.71, 10.47, 8.95], "Si85": [6.48, 7.12, 10.24], "Si87": [3.18, 1.79, 0.29], "Si88": [9.08, 9.48, 7.22], "Si89": [2.19, 8.82, 7.04], "Si90": [7.26, 10.06, 1.81], "Si91": [4.84, 5.47, 3.78], "Si93": [4.25, 8.15, 5.02], "Si94": [11.1, 7.94, 6.1], "Si95": [4.21, 1.34, 2.95], "Si96": [7.06, 0.86, 3.58], "Si98": [9.36, 2.42, 4.05], "Si100": [2.65, 3.17, 4.23], "Si102": [2.32, 4.82, 11.01], "Si103": [4.69, 1.94, 8.44], "Si104": [9.31, 7.69, 1.74], "Si105": [4.75, 5.42, 0.69], "Si106": [9.86, 5.31, 6.51], "Si107": [2.31, 3.6, 7.16], "Sr108": [8.03, 10.22, 9.82]}}, {"charge": "−2", "unpaired_electrons": 0, "lowest_of_the_charges_tried_at_fermi_levels": "above 3.51 eV", "formation_energy_in_r2scan_ev": 11.56, "correction_included_in_hse06_ev": 1.33, "bonds_of_the_added_Sr": "O at 2.22, O at 2.29, O at 2.29, O at 2.44, O at 2.96 Å", "unpaired_electrons_tried_in_either_method": [0], "starts": {"HSE06": 2, "r²SCAN": 9}, "largest_force_ev_per_angstrom": 0.016, "relaxed_positions_of_atoms_that_moved_over_0.15_angstrom": {"O1": [3.54, 2.26, 1.73], "O3": [6.07, 9.5, 1.51], "O5": [0.85, 3.2, 7.97], "O6": [8.56, 8.87, 2.18], "O7": [6.21, 3.46, 5.94], "O8": [9.3, 4.4, 11.59], "O9": [11.03, 3.18, 10.03], "O10": [3.55, 9.35, 1.24], "O12": [0.86, 5.34, 11.03], "O13": [7.95, 2.08, 7.26], "O14": [8.84, 6.66, 0.82], "O15": [11.78, 5.36, 3.01], "O16": [5.32, 6.74, 11.16], "O17": [2.94, 5.42, 9.5], "O18": [7.26, 2.35, 11.39], "O19": [3.24, 5.25, 0.52], "O21": [9.02, 11.2, 6.8], "O22": [2.48, 0.38, 0.16], "O23": [3.96, 6.72, 4.43], "O24": [1.53, 3.21, 3.06], "O25": [9.74, 1.84, 11.88], "O26": [4.3, -0.15, 2.5], "O28": [1.94, 3.14, 5.57], "O29": [9.82, 1.99, 5.47], "O30": [3.42, 2.95, 7.75], "O31": [10.51, 1.61, 7.93], "O32": [2.74, 7.63, 7.83], "O33": [7.63, 5.98, 10.22], "O35": [10.42, 9.92, 11.37], "O36": [11.62, 3.41, 1.02], "O37": [10.23, 6.37, 10.2], "O39": [5.94, 1.78, 2.87], "O40": [0.5, 8.75, 6.8], "O41": [3.01, 9.91, 10.32], "O42": [8.48, 12.1, 9.94], "O44": [5.13, 5.73, 2.14], "O46": [3.77, 0.65, 8.97], "O47": [9.54, 8.89, 5.46], "O48": [8.58, 1.52, 3.17], "O49": [3.83, 4.26, 3.93], "O50": [11.02, 7.97, 1.63], "O51": [5.49, 4.18, 11.63], "O52": [2.81, 8.85, 5.51], "O53": [0.65, 6.41, 8.72], "O55": [1.13, 9.7, 0.78], "O56": [4.97, 9.77, 8.41], "O57": [7.36, 9.28, 7.29], "O58": [11.48, 7.33, 4.96], "O60": [8.0, 11.17, 0.87], "O61": [7.15, 8.6, 10.58], "O62": [6.88, 0.99, 5.14], "O64": [10.64, 3.03, 3.3], "O67": [5.51, 2.83, 9.29], "O68": [4.73, 8.99, 3.7], "O69": [5.26, 8.25, 6.21], "O70": [9.99, 9.01, 7.76], "O71": [5.99, 7.34, 8.6], "O72": [2.53, 3.16, 10.96], "Si73": [8.39, 1.16, 11.25], "Si74": [0.09, 6.54, 10.23], "Si76": [5.83, 2.79, 10.9], "Si77": [4.69, 9.74, 2.29], "Si79": [5.89, 8.65, 7.65], "Si80": [11.56, 8.86, 0.35], "Si81": [9.33, 1.34, 6.87], "Si82": [6.61, 1.96, 6.38], "Si83": [3.59, 10.46, 8.91], "Si84": [10.43, 3.24, 11.53], "Si85": [6.53, 7.23, 10.17], "Si87": [3.26, 1.78, 0.21], "Si88": [8.88, 9.6, 6.76], "Si90": [7.53, 10.06, 1.9], "Si91": [4.78, 5.54, 3.71], "Si92": [2.55, 10.15, 0.25], "Si94": [10.78, 8.1, 6.35], "Si95": [4.37, 1.4, 2.81], "Si96": [7.15, 0.92, 3.55], "Si99": [8.97, 5.89, 11.1], "Si100": [2.7, 3.12, 4.16], "Si102": [2.37, 4.79, 10.9], "Si103": [4.51, 1.95, 8.35], "Si105": [4.85, 5.41, 0.58], "Si107": [2.12, 3.59, 7.09], "Sr108": [8.88, 9.85, 9.77]}}], "notes_on_the_results": {"warnings": ["HSE06 often shares a hole between two O in silica, as at five of our six sites of Al there, where spin resonance finds it on one."]}}